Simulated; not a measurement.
{"subject": "InP with C on 1.56% of the P sites (3.1×10²⁰ cm⁻³)", "series": ["Dopants on 1.56% of the P sites of InP (3.1×10²⁰ cm⁻³)", "C on P in InP"], "host": {"name": "InP", "space_group": "F-43m", "conventional_vectors_ang": {"a": [5.886, 0.0, 0.0], "b": [0.0, 5.886, 0.0], "c": [0.0, 0.0, 5.886]}, "about": "Its lattice was relaxed beforehand in our DFT code, with r²SCAN+rVV10.", "conduction_edge_at": "Γ", "valence_edge_at": "Γ"}, "cell": {"about": "One neutral dopant in a periodic cell with the undoped lattice, so the dopants form an ordered array, all of them substitutional, with no pairs, clusters or compensating defects. It doesn't show whether so much can be dissolved, or how much of it would be active in a real sample. In particular, one neutral dopant can't form a negative DX centre by taking another's electron.", "formula": "In64P63C", "nearest_dopants_apart_ang": 16.6, "vectors_ang": [[0.0, 11.771, 11.771], [11.771, 0.0, 11.771], [11.771, 11.771, 0.0]]}, "structure": {"method": "r²SCAN in VASP 6.6.1 (our patched build), on a k-mesh of 3×3×3, through Γ, with our own optimiser. PBEsol first relaxed 6 starts with no symmetry in a cell of 64 atoms: the dopant on its site, with its neighbours moved out or in, with a bond broken in either of two ways, and shaken. r²SCAN then relaxed the lowest few there, each with the symmetry that it nearly had, and the best once more with no symmetry and a bond stretched. The lowest, and up to three others that might be lower at this concentration, were then relaxed in this cell. A form with less symmetry is taken only if it's lower by about 0.03 eV. In r²SCAN, a dopant whose valence differs from the replaced atom's began with a moment, and unless one is given lost it, or was lower without it. A hybrid's own relaxation, which wasn't run, might trap a carrier that this leaves free.", "site": "P site, beside 4 In", "point_group": "-43m", "keeps_the_site's_symmetry": true, "dopant's_move_ang": 0.0, "bonds_ang": ["In 2.222", "In 2.222", "In 2.222", "In 2.222"], "the_replaced_atom's_bonds_ang": ["In 2.549", "In 2.549", "In 2.549", "In 2.549"], "atoms_near_the_dopant_ang": ["C 0.000 0.000 0.000", "In -1.283 1.283 1.283", "In 1.283 -1.283 1.283", "In -1.283 -1.283 -1.283", "In 1.283 1.283 -1.283", "P 2.893 2.893 -0.021", "P -2.893 -2.893 -0.021", "P 2.893 -0.021 2.893", "P 0.021 -2.893 2.893", "P -2.893 -0.021 -2.893", "P 0.021 2.893 -2.893", "P -0.021 2.893 2.893", "P -2.893 0.021 2.893", "P -2.893 2.893 0.021", "P -0.021 -2.893 -2.893", "P 2.893 0.021 -2.893", "P 2.893 -2.893 0.021"]}, "lattice_strain": {"method": "r²SCAN in VASP 6.6.1 (our patched build): the doped cell's stress, less the undoped cell's and corrected for the plane waves' cutoff and the forces left on its atoms, over the host's stiffness. This is the strain that would free the cell, to first order, averaged over the dopant's orientations. It includes the free carriers' own effect. The bands below are at the undoped lattice, and the gap's further change is the undoped host's under this strain, in r²SCAN.", "known_error": "Against measured lattices, for 17 dopants in Si, Ge, diamond, GaAs, GaSb and two oxides, the median error in the strain over the dopants' density was 0.25 Å³, or 9%, with every sign right, which passed our check. In those oxides, Nb's in SrTiO₃ was 1% too large, and Sn's in In₂O₃ 37% too small. It has no layered host.", "mean_linear_strain_percent": -0.218, "linear_strain_over_the_dopants'_density_ang3": -7.12, "gap's_further_change_eV": 0.038}, "bands": {"method": "Each method is a self-consistent run in VASP 6.6.1 (our patched build) on the structure above, with a Gaussian smearing of 0.08 eV and no spin–orbit coupling. Our own script unfolds its orbitals by projecting them on the host's Bloch states. A doped cell's band edge is where most of the weight of the host's edge state has gone, so the dopant's own states may lie in the gap beyond it. Where the dopant splits degenerate states, an edge or valley is the mean of those that fold onto one k-point of the cell. Changes are from the same cell with no dopant, and an edge's own shift is against the mean potential at the cores of the host's atoms beyond the dopant's neighbours. A share on an atom is that of the weight within all the atoms' spheres. Carriers count as free where over half of their orbital (or 35%, if that gives a whole number of them) lies on the host's few states nearest the edge, or nearly all on its nearest dozen, and the edge itself holds some. Two filled orbitals that share one such state evenly count as one. The plane waves reach 430 eV, with the PAW files C_GW, In_d_GW and P_GW. The undoped host's Fermi surface for that many carriers comes from fine k-meshes of its primitive cell, in the same method, at 0 K, and gives the rigid bands' values. The unfolded band's shift and slope at 4 pairs of k-points then give the values with the dopant, and those with the same carriers in a uniform background in its place. Those points lie away from the array's Bragg planes, on HSE06's surface for the nearest of 0.5, 1, 2 or 3 carriers in the cell. An ordered array also slows an orbital just by mixing in the host's states that it folds nearby, as a random alloy wouldn't. So the slope is divided by that which the same mixture of up to 14 of the nearest would have in the rigid bands. The Fermi level and the edges keep the array's repulsion between those states, except among nearly level ones, whose mean is taken. The optical mass is ne²/ε₀ωp², with ωp unscreened, so a measured plasma edge lies lower by about √ε∞. It has no enhancement by phonons. None of these functionals has the carriers' dynamical screening, which narrows a real doped crystal's gap, and only the hybrid has part of their exchange. The absorption edge is the lowest vertical transition that the carriers don't block, whether or not it's allowed, with no excitons or band tails. The band that holds no carriers is taken to shift as its edge does. The array folds host states near the valence edge onto each other, and the dopant's self-consistent potential mixes them. The scattering potential is the root-mean-square matrix element between those that first become nearly level, about 0.16 eV from the edge and 0.46 Å⁻¹ apart, times the cell's volume. Where a second band is nearly level at the same wavevector, the mean includes the element with it too, which may be zero by symmetry. In the Born approximation the rate of scattering between them goes as its square. It isn't a mobility, and says nothing of scattering between other states. It's left out where the dopant mixes them strongly with further levels.", "known_error": "The masses missed our check against measured plasma energies: for 10 pairs of host and dopant, HSE06's median error was 32%, and the meta-GGAs' 19 to 34%. In HSE06, Mo in In₂O₃ got no mass, and counts as a miss. P in Ge was within 1%, Sn in In₂O₃ about 10% too light, C in GaAs 45% too heavy, and Nb in SrTiO₃ 65% too light. Two labs' masses for Al in ZnO themselves differ by a factor of 1.8. The rise of the absorption edge, or of the Fermi level over the valence edge, missed our check: for 10 donors in oxides and GaN, HSE06's was always above the measured one, by a median of 0.24 eV, or 82%, and the meta-GGAs' by 0.23 to 0.29 eV. It had the right order in 39 of the 41 pairs of one lab's samples that differ by over 0.05 eV. The gap's narrowing by carriers missed our check: for Si in β-Ga₂O₃ and Zn in GaAs, HSE06 gave only about 12% of that inferred from measurements, and the meta-GGAs about 5%. In our tests on F in ZnO and Al in Si, a cutoff of 620 eV with finer grids moved the meta-GGAs' change of gap, Fermi level and mass by at most 1%. For Al in 54 atoms of Si, a finer k-mesh moved HSE06's by 3%, 1% and under 1%. The array's shape matters. For 147 dopants in two shapes of cell, scaled to one concentration, r²SCAN's change of gap differed by a median of 0.012 eV (28% of it), and for one in ten by over 0.04 eV, or more than its own size. Between two shapes of cell, for 120 donors and acceptors in r²SCAN, the dopant's effect on the Fermi level differed by a median of 0.006 eV (2% of its depth), and for one in ten by over 0.04 eV (9%). Its effect on the mass differed by under 4% of the mass for nine in ten. ", "r²SCAN, a meta-GGA": {"k_mesh": "3×3×3, through Γ", "spin": "It was run without spin.", "outcome": "Each dopant gives 1 free hole to the host's valence band, or 3.1×10²⁰ cm⁻³.", "gap_change_eV": -0.057, "conduction_edge": {"shift_eV": -0.031, "weight_kept_percent": 98, "on_the_dopant_percent": 1.3}, "valence_edge": {"shift_eV": 0.026, "weight_kept_percent": 99, "on_the_dopant_percent": 1.7}, "free_holes": {"with_the_dopant": {"fermi_level_below_the_valence_edge_eV": 0.109, "fermi_level_below_the_conduction_edge_eV": 1.135, "absorption_edge's_rise_eV": 0.144, "optical_mass_in_electron_masses": 0.494, "unscreened_plasma_energy_eV": 0.925}, "undoped_in_a_uniform_background": {"gap_change_eV": 0.006, "fermi_level_below_the_valence_edge_eV": 0.112, "absorption_edge's_rise_eV": 0.21, "optical_mass_in_electron_masses": 0.486, "unscreened_plasma_energy_eV": 0.933}, "undoped_with_rigid_bands": {"fermi_level_below_the_valence_edge_eV": 0.112, "absorption_edge's_rise_eV": 0.204, "optical_mass_in_electron_masses": 0.484, "unscreened_plasma_energy_eV": 0.934, "states_at_the_fermi_level_per_eV_cm3": 4.2e+21}, "rigid_bands'_change_with_spin_orbit_coupling": {"fermi_level's_depth_eV": 0.025, "optical_mass_percent": 15}}, "band_at_the_fermi_surface": {"slope_over_the_undoped_band's": 0.98, "at_each_pair_of_k_points": [0.98, 0.98, 0.98, 0.98], "with_only_the_seven_nearest_put_down_to_the_array": 0.98, "with_the_array's_own_slowing": 0.97, "weight_kept_percent": 98, "on_the_dopant_percent": 1.7, "mostly_in_its_shell": "p", "on_the_replaced_atom_when_undoped_percent": 1.2}, "scattering_potential_for_holes_eV_ang3": 22.0}, "TASK, a meta-GGA made for band gaps": {"k_mesh": "3×3×3, through Γ", "spin": "It was run without spin.", "outcome": "Each dopant gives 1 free hole to the host's valence band, or 3.1×10²⁰ cm⁻³.", "gap_change_eV": -0.083, "conduction_edge": {"shift_eV": -0.052, "weight_kept_percent": 95, "on_the_dopant_percent": 2.0}, "valence_edge": {"shift_eV": 0.03, "weight_kept_percent": 99, "on_the_dopant_percent": 1.8}, "free_holes": {"with_the_dopant": {"fermi_level_below_the_valence_edge_eV": 0.113, "fermi_level_below_the_conduction_edge_eV": 1.865, "absorption_edge's_rise_eV": 0.116, "optical_mass_in_electron_masses": 0.485, "unscreened_plasma_energy_eV": 0.933}, "undoped_in_a_uniform_background": {"gap_change_eV": 0.007, "fermi_level_below_the_valence_edge_eV": 0.116, "absorption_edge's_rise_eV": 0.209, "optical_mass_in_electron_masses": 0.477, "unscreened_plasma_energy_eV": 0.941}, "undoped_with_rigid_bands": {"fermi_level_below_the_valence_edge_eV": 0.116, "absorption_edge's_rise_eV": 0.201, "optical_mass_in_electron_masses": 0.476, "unscreened_plasma_energy_eV": 0.943, "states_at_the_fermi_level_per_eV_cm3": 4e+21}}, "band_at_the_fermi_surface": {"slope_over_the_undoped_band's": 0.98, "at_each_pair_of_k_points": [0.98, 0.98, 0.98, 0.98], "with_only_the_seven_nearest_put_down_to_the_array": 0.98, "with_the_array's_own_slowing": 0.97, "weight_kept_percent": 98, "on_the_dopant_percent": 1.9, "mostly_in_its_shell": "p", "on_the_replaced_atom_when_undoped_percent": 1.2}, "scattering_potential_for_holes_eV_ang3": 24.0}, "LAK, a meta-GGA made for gaps and bonding": {"k_mesh": "3×3×3, through Γ", "spin": "It was run without spin.", "outcome": "Each dopant gives 1 free hole to the host's valence band, or 3.1×10²⁰ cm⁻³.", "gap_change_eV": -0.069, "conduction_edge": {"shift_eV": -0.038, "weight_kept_percent": 97, "on_the_dopant_percent": 1.5}, "valence_edge": {"shift_eV": 0.032, "weight_kept_percent": 98, "on_the_dopant_percent": 2.0}, "free_holes": {"with_the_dopant": {"fermi_level_below_the_valence_edge_eV": 0.102, "fermi_level_below_the_conduction_edge_eV": 1.639, "absorption_edge's_rise_eV": 0.115, "optical_mass_in_electron_masses": 0.538, "unscreened_plasma_energy_eV": 0.887}, "undoped_in_a_uniform_background": {"gap_change_eV": 0.005, "fermi_level_below_the_valence_edge_eV": 0.105, "absorption_edge's_rise_eV": 0.192, "optical_mass_in_electron_masses": 0.527, "unscreened_plasma_energy_eV": 0.896}, "undoped_with_rigid_bands": {"fermi_level_below_the_valence_edge_eV": 0.106, "absorption_edge's_rise_eV": 0.187, "optical_mass_in_electron_masses": 0.525, "unscreened_plasma_energy_eV": 0.897, "states_at_the_fermi_level_per_eV_cm3": 4.4e+21}}, "band_at_the_fermi_surface": {"slope_over_the_undoped_band's": 0.98, "at_each_pair_of_k_points": [0.97, 0.98, 0.98, 0.98], "with_only_the_seven_nearest_put_down_to_the_array": 0.98, "with_the_array's_own_slowing": 0.97, "weight_kept_percent": 98, "on_the_dopant_percent": 2.1, "mostly_in_its_shell": "p", "on_the_replaced_atom_when_undoped_percent": 1.2}, "scattering_potential_for_holes_eV_ang3": 25.0}, "no_result": {"HSE06": "It wasn't run in this cell."}, "agreement": "The methods agree on the number of free carriers. At the undoped lattice the gap narrows in r²SCAN, TASK and LAK. Against the rigid bands', the optical mass changes by no more than 8% in r²SCAN, TASK and LAK."}, "run_times": ["PBEsol relaxation of a doped cell in VASP, 6 runs (64 atoms): 171 to 372 s each on 16 vCPUs (AMD EPYC, Intel Xeon).", "r²SCAN relaxation of a doped cell in VASP, 4 runs (64 to 128 atoms): 884 to 6,988 s each on 32 vCPUs (AMD EPYC).", "r²SCAN bands of the doped cell in VASP (128 atoms): 4,160 s on 32 vCPUs (Intel Xeon).", "r²SCAN bands of the undoped cell in VASP (128 atoms): 4,371 s on 32 vCPUs (AMD EPYC).", "r²SCAN bands of the undoped cell with carriers in a uniform background in VASP (128 atoms): 4,611 s on 32 vCPUs (AMD EPYC).", "TASK bands of the doped cell in VASP (128 atoms): 4,170 s on 32 vCPUs (AMD EPYC).", "TASK bands of the undoped cell in VASP (128 atoms): 10,309 s on 32 vCPUs (Intel Xeon).", "TASK bands of the undoped cell with carriers in a uniform background in VASP (128 atoms): 6,362 s on 32 vCPUs (AMD EPYC).", "LAK bands of the doped cell in VASP (128 atoms): 5,349 s on 32 vCPUs (AMD EPYC).", "LAK bands of the undoped cell in VASP (128 atoms): 5,151 s on 32 vCPUs (AMD EPYC).", "LAK bands of the undoped cell with carriers in a uniform background in VASP (128 atoms): 6,983 s on 32 vCPUs (AMD EPYC).", "r²SCAN stress of the doped cell in VASP (128 atoms): 8,683 s on 32 vCPUs (AMD EPYC).", "r²SCAN stress of the undoped cell in VASP (128 atoms): 6,086 s on 32 vCPUs (AMD EPYC)."]}